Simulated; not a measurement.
{"formula": "K2Mn3V2O8(CO3)", "space_group": "P6_3/m", "property": "magnetocrystalline anisotropy and orbital moments", "method": {"name": "r²SCAN with spin–orbit coupling, in the projected form, by second variation, without the spins' canting", "program": "dft", "known_error": "On insulators with first-row d³ or high-spin d⁵ ions in our tests, it missed the measured anisotropy by up to 0.35 meV per magnetic atom. On eight of those in the DFT code, second variation missed by up to 0.13 meV, which was half of that crystal's measured value, and gave the wrong sign for one with a tiny anisotropy. r²SCAN has no unique form for spins that can tilt. On 60 random magnets with small cells, in the DFT code but with older PAW data and coarser k-meshes, the spin–orbit part in its multicollinear form, which we trust less, differed from the projected form's by a median of 21%, and had the other sign for 6."}, "notes": ["These values belong to the calculated collinear order, which may well not be the real one, and another order would have others.", "In the calculated order, spins are opposed in all of the Mn2–Mn2 pairs at 3.00 Å. An element's sites are numbered as they come in the structure. The real crystal's pattern can be another.", "The anisotropy is for 0 K, and includes the dipolar energy.", "The remaining notes are on the crystal's structure and ground state.", "In our tests on oxides of divalent Mn or Ni, the gap in r²SCAN with a U was mostly too narrow, by up to 1.8 eV.", "r²SCAN+U can choose the wrong magnetic order, or give one to a crystal that really has none."], "caution": "Some of these results are doubtful; see the notes after them.", "structure": {"cell": {"a": 5.187, "c": 22.362}, "sites": [["K", "4f", "1/3", "2/3", 0.6583], ["Mn", "2a", 0, 0, 0.25], ["Mn", "4f", "1/3", "2/3", 0.004], ["V", "4e", 0, 0, 0.08], ["C", "2c", "1/3", "2/3", 0.25], ["O", "4e", 0, 0, 0.1556], ["O", "6h", 0.0667, 0.4427, 0.25], ["O", "12i", 0.0101, 0.6893, 0.5548]], "relaxed_in": "r²SCAN+U (U = 1.7 eV on Mn and 1 eV on V)", "starting_structure": "a measured one from the Crystallography Open Database"}, "values": {"anisotropy_constant_MJ_per_m3": 0.045, "anisotropy_energy_meV_per_magnetic_atom": 0.024, "easy_axis": "c", "direction_is_clear_of_the_known_error": false}, "ground_state": {"method": "r²SCAN+U", "program": "dft", "energy_above_hull_meV_per_atom": 0, "magnetic_order": "antiferromagnetic", "kind_of_order_is_decided_in_this_method": false}, "notes_on_the_results": {"notes": ["Spin–orbit coupling is added to the collinear state by second variation. In r²SCAN the spin moments within atomic spheres are Mn1 ±4.13, Mn2 ±4.09, V ±0.05 μB. This calculation leaves out the U, so its moments and gap differ from the ground state's. Without spin–orbit coupling, and on a rough k-mesh, the gap is about 1.9 eV.", "The easy axis comes out as c. Spins at right angles to it, along a, cost 0.0243 meV per magnetic atom more, so K = 0.045 MJ/m³. K is less than semilocal functionals usually miss by in an insulator, so which direction is easier isn't settled.", "In meV per magnetic atom, the energy along a less that along c is made of +0.0033 from spin–orbit coupling in second variation and +0.0210 from the dipolar fields between the atoms (without a sample's shape). Half the change in each element's spin–orbit energy is K +0.0001, Mn +0.0166, V −0.0137, C −0.0001, O +0.0009. That splits what two elements cause together equally between them, and would add up to the first part if second order were exact.", "Orbital moments projected on orthogonalised (Löwdin) atomic orbitals are all under 0.002 μB.", "The elements' parts nearly cancel, so second variation may be far off a self-consistent result.", "The dipolar part is summed over the spin density of the run without spin–orbit coupling. It leaves out each atom's field on itself, taking an atom to be all the points that lie nearest to it. With touching spheres as the atoms, it would be +0.0183 meV per magnetic atom, in place of +0.0210.", "In its projected form, r²SCAN sees the spin density only along the direction that is being tested, so a tilt of the spins away from that direction has no exchange field. Symmetry lets the spins cant when they lie along some of these directions. The projected form leaves out the energy of that canting, which can exceed the whole anisotropy, and reverse its sign. Second variation in the multicollinear form, which includes canting but can also give an ion a false anisotropy, above all one of spin ½, doesn't hold here, since the spins respond too strongly in it.", "The finest k-mesh has 200 points, with a smearing of 0.05 eV. The directions are compared by their free energies at that smearing. The PAW data and the cutoff, of 594 eV, are the defaults of the DFT code.", "The remaining notes are on the crystal's structure and ground state.", "The magnetic order is undecided, since the lowest states are too close to rank with confidence.", "The gap depends on the order: in r²SCAN+U and on the same k-points, another state, with a net moment of 5.0 μB per formula unit, has a gap that is 0.06 eV narrower."]}, "run_times": {"this_property": ["r²SCAN single point (38 atoms, 25 k-points, spin-polarised): 58 s on 8 vCPUs (Intel Xeon).", "NumPy and SciPy, dipolar sum over the spin density: 75 s on 8 vCPUs (Intel Xeon).", "r²SCAN single point with force-theorem magnetic anisotropy, continued from the converged state, 3 runs (38 atoms, 25 k-points, spin-polarised): from 2.7 min to 14 min (200-point k-mesh for the non-self-consistent bands) on 8 vCPUs (Intel Xeon), summing to 26 min.", "Together these used 3.7 vCPU-hours."]}}